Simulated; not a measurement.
{"series": "The electrode's outermost Ta site at interface 1, in a stack of amorphous HfO₂ between TaN(001) electrodes, by what takes it", "what_changes": "what takes it", "about": "These values are gathered from the members' own records, and the series may have further members that aren't given here. A pair of members is compared in the methods that have both. The methods disagree on it if two put it in opposite orders, each by more than any stated margin, and it's otherwise too close to tell if one is within that margin. Signs are counted likewise. A percentage is null where the mean size is within the margin. Agreement between methods doesn't show that they're right.", "quantities": [{"quantity": "the formation energy at the electrode's Fermi level, with atoms from their elements, in eV", "methods_and_checks": ["Plane-wave PAW DFT, with waves that fade out about a cutoff of 510 eV and end at 561, a shifted 2×2×1 k-mesh and 0.2 eV of Gaussian smearing, extrapolated to none. The meta-GGA r²SCAN relaxed all the atoms, and so did the screened hybrid HSE06 for a defect that was put over 3.5 Å into the oxide. The other values, with the meta-GGA LAK's and the GGA PBEsol's, are single points on r²SCAN's structures. Each functional's last run had a search for lower electronic states, and a free spin unless a note says otherwise. A hybrid gives the oxide the widest gap of these, and is the least suited to the metal. Against 10 measured barriers for electrons, in stacks with stoichiometric interfaces, HSE06 was 1.34 eV off on average (42% of their size), mostly too low. That failed our check, as it did no better between like cases than predicting no change. Against 8 measured barriers for electrons, in stacks with oxidised interfaces, HSE06 was 0.80 eV off on average (25% of their size), mostly too low. That failed our check, as it did no better between like cases than predicting no change. A defect's shift of the barrier had the measured sign in 9 of 9 cases in HSE06, as a median over sites, though 7 of those medians were under 0.1 eV. No formation energy or size of a shift was checked. The cell is neutral, so any charge on the defect comes from the electrodes, whose Fermi level sets it. Every value is for this cell's 8.0 × 10¹³ defects per cm², with no correction to a lone defect. Inside the oxide that density favours smaller charges, lowers a positive defect's levels and raises a negative one's. No value has vibrations or temperature. The site lies in the electrode's outer plane at interface 1, where Ta125 had five N and one O."], "members": [{"member": "Al", "HSE06": -0.45, "LAK": -0.52, "r²SCAN": -0.32, "PBEsol": 0.06}, {"member": "a vacancy", "note": "In HSE06, LAK, r²SCAN and PBEsol the oxide's inner atoms hold a little charge at the Fermi level, in the tails of the electrode's states or in states of their own.", "HSE06": 0.42, "LAK": -0.29, "r²SCAN": 0.32, "PBEsol": 0.66}], "agreement": {"margin": 0.05, "all methods": {"on_each_member's_sign": {"agree": 0, "disagree": 2}, "on_each_pair's_order": {"agree": 1, "disagree": 0}}, "LAK against HSE06": {"on_each_member's_sign": {"agree": 1, "disagree": 1}, "on_each_pair's_order": {"agree": 1, "disagree": 0}, "mean_difference": -0.39, "mean_absolute_difference_as_percent_of_the_mean_size": 89.7, "mean_absolute_difference_in_changes_between_members_as_percent_of_their_mean_size": 73.6}, "r²SCAN against HSE06": {"on_each_member's_sign": {"agree": 2, "disagree": 0}, "on_each_pair's_order": {"agree": 1, "disagree": 0}, "mean_difference": 0.015, "mean_absolute_difference_as_percent_of_the_mean_size": 26.4, "mean_absolute_difference_in_changes_between_members_as_percent_of_their_mean_size": 26.4}, "PBEsol against HSE06": {"on_each_member's_sign": {"agree": 1, "disagree": 1}, "on_each_pair's_order": {"agree": 1, "disagree": 0}, "mean_difference": 0.375, "mean_absolute_difference_as_percent_of_the_mean_size": 86.2, "mean_absolute_difference_in_changes_between_members_as_percent_of_their_mean_size": 31.0}}}, {"quantity": "the shift of the electron barrier at the nearer interface, in eV", "methods_and_checks": ["Plane-wave PAW DFT, with waves that fade out about a cutoff of 510 eV and end at 561, a shifted 2×2×1 k-mesh and 0.2 eV of Gaussian smearing, extrapolated to none. The meta-GGA r²SCAN relaxed all the atoms, and so did the screened hybrid HSE06 for a defect that was put over 3.5 Å into the oxide. The other values, with the meta-GGA LAK's and the GGA PBEsol's, are single points on r²SCAN's structures. Each functional's last run had a search for lower electronic states, and a free spin unless a note says otherwise. A hybrid gives the oxide the widest gap of these, and is the least suited to the metal. Against 10 measured barriers for electrons, in stacks with stoichiometric interfaces, HSE06 was 1.34 eV off on average (42% of their size), mostly too low. That failed our check, as it did no better between like cases than predicting no change. Against 8 measured barriers for electrons, in stacks with oxidised interfaces, HSE06 was 0.80 eV off on average (25% of their size), mostly too low. That failed our check, as it did no better between like cases than predicting no change. A defect's shift of the barrier had the measured sign in 9 of 9 cases in HSE06, as a median over sites, though 7 of those medians were under 0.1 eV. No formation energy or size of a shift was checked. The cell is neutral, so any charge on the defect comes from the electrodes, whose Fermi level sets it. Every value is for this cell's 8.0 × 10¹³ defects per cm², with no correction to a lone defect. Inside the oxide that density favours smaller charges, lowers a positive defect's levels and raises a negative one's. No value has vibrations or temperature. The site lies in the electrode's outer plane at interface 1, where Ta125 had five N and one O."], "members": [{"member": "Al", "HSE06": -0.05, "LAK": -0.05, "r²SCAN": -0.04, "PBEsol": -0.03}, {"member": "a vacancy", "note": "In HSE06, LAK, r²SCAN and PBEsol the oxide's inner atoms hold a little charge at the Fermi level, in the tails of the electrode's states or in states of their own.", "HSE06": 0.15, "LAK": 0.11, "r²SCAN": 0.09, "PBEsol": 0.08}], "agreement": {"margin": 0.02, "all methods": {"on_each_member's_sign": {"agree": 2, "disagree": 0}, "on_each_pair's_order": {"agree": 1, "disagree": 0}}, "LAK against HSE06": {"on_each_member's_sign": {"agree": 2, "disagree": 0}, "on_each_pair's_order": {"agree": 1, "disagree": 0}, "mean_difference": -0.02, "mean_absolute_difference_as_percent_of_the_mean_size": 20.0, "mean_absolute_difference_in_changes_between_members_as_percent_of_their_mean_size": 20.0}, "r²SCAN against HSE06": {"on_each_member's_sign": {"agree": 2, "disagree": 0}, "on_each_pair's_order": {"agree": 1, "disagree": 0}, "mean_difference": -0.025, "mean_absolute_difference_as_percent_of_the_mean_size": 35.0, "mean_absolute_difference_in_changes_between_members_as_percent_of_their_mean_size": 35.0}, "PBEsol against HSE06": {"on_each_member's_sign": {"agree": 2, "disagree": 0}, "on_each_pair's_order": {"agree": 1, "disagree": 0}, "mean_difference": -0.025, "mean_absolute_difference_as_percent_of_the_mean_size": 45.0, "mean_absolute_difference_in_changes_between_members_as_percent_of_their_mean_size": 45.0}}}]}